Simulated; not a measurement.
{"property": "XPS core-level shifts at a defect", "host": "α-quartz SiO₂", "formula": "SiO2", "space_group": "P3_221", "defect": "an interstitial O next to an interstitial O", "symbol": "O_i–O_i(-2)", "charge": -2, "series": ["Core-level shifts of the host's atoms around native defects in α-quartz SiO₂"], "method": "Every value is calculated by DFT, and not measured, in the plane-wave PAW program VASP 6.6.1. The cell has 144 sites, on a lattice from r²SCAN in our DFT code, with one mean-value k-point, a cutoff of 410 eV and the PAW files O and Si_GW. The start is the lowest state of this charge in an earlier search of many sites, shapes and spins, in r²SCAN and HSE06. Its relaxation is in the meta-GGA r²SCAN, as a closed shell. That state's bonds, charges and core levels are used to choose at most three atoms, within 5.5 Å of the defect. On that structure, r²SCAN, the screened hybrid HSE06 and the GGA PBEsol give each one's binding energy as the difference of two total energies (ΔSCF), without and with a whole core hole. Its electron leaves the cell, the valence electrons relax, and the atoms and the other core electrons are held. The hole has no spin, and there is no spin–orbit coupling. Such an energy holds a constant of the PAW file, so only its shift is given, from a reference in the same supercell. Our own code aligns each cell with the perfect one by its far atoms' core levels, and takes out the potential of a charged defect's images, as Kumagai and Oba's point charges (Phys. Rev. B 89, 195205) in the crystal's calculated static permittivity. Bader charges are from critic2, with the smooth valence density summed in the whole density's basins, so they can differ from all-electron ones. The warm-ups start from neutral atoms' density, which in a charged cell draws a harmless warning from VASP's mixer (BRMIX).", "definitions": "A positive shift is to a higher binding energy. It's that between two peaks of one sample, with one Fermi level, in the limit of few defects. A defect that moves the Fermi level also moves all the peaks together, which isn't counted. A charged defect's own potential is counted, with no screening by free carriers or by a nearby defect of the other sign. The initial-state part is from the Kohn–Sham core level in the ground state, and the screening part is the rest, which is negative where the electrons screen the hole better than at the reference. The final state is the one that an SCF with a closed shell reached, and there are no satellites, widths or intensities. Few atoms lie beside a dilute defect, so a shift doesn't show that its peak could be seen. A small v is a vacancy.", "lab_check": "This method missed its lab check, whose mark was a mean miss of 25%. On 36 shifts of a host's atom with one or two known bonds changed, r²SCAN's mean miss was 0.63 eV, or 56% of the measured shifts' mean size (59% in HSE06 and 52% in PBEsol). Of the 34 that were measured at 0.3 eV or more, it gave 33 the right sign and 1 almost no shift, but it gave the smaller shift of Si–H in silicon the wrong sign. All are lines of O, C, Si, Ge or As, so no metal's line was checked, and none was measured at a lone defect in a bulk crystal. They are of the same bond at a surface, at an interface or in a film, where its strain, screening and charge differ. Our shift was too large in 13 of the 14 where our defect was charged (mostly O–H), and too small in 15 of the 22 where it was neutral. On 6 shifts between two forms of a guest, mostly in heavily doped or implanted samples, r²SCAN's mean miss was 2.55 eV (89%), with every sign right. Most of that miss is from two shifts in SiO₂ between forms of opposite charge, which it made about 2.5 times too large.", "known_error": "In our tests in r²SCAN, a cell about twice as large moved 35 shifts at 16 charged defects by a mean 0.02 eV (1.5% of their mean size) and at most 0.08, and 12 shifts at 6 neutral ones by a mean 0.04 eV (6%) and at most 0.15, at a deep defect in silicon. A cutoff of 600 eV with harder PAW files for the light elements moved 20 shifts by a mean 0.01 eV (0.7%). Like atoms' core levels in the perfect cells differ by up to 0.04 eV, and mostly by under 0.01, so a shift of under 0.1 eV means little. Searching 61 defects again, with three times the random moves, found a lower state at 7 of their 183 stable charges (4%).", "notes": ["In our tests on a few gas molecules, the frozen core of this PAW file for Si made Si 2p shifts about 10% larger than all-electron ΔSCF's in PySCF with bonds to F or Cl, and about 20% with bonds to O."], "lines": [{"line": "O 1s", "atom": "O3", "which": "part of the defect itself, on no site of O's own or sharing one", "neighbours_in_r²SCAN": "1 O at 1.48 Å and 1 Si at 1.76 Å", "Bader_charge_in_r²SCAN_e": -0.83, "against": "the line of O in the perfect crystal", "shift_eV": {"r²SCAN": -3.1, "HSE06": -3.03, "PBEsol": -2.98}, "agreement_between_methods": "The three methods agree on the sign. They span 0.12 eV, or 4% of their mean size.", "parts_in_r²SCAN_eV": {"initial_state": -2.46, "screening": -0.64}, "alignment_and_images_included_in_r²SCAN_eV": -1.34, "reference_sites_in_r²SCAN": [{"neighbours": "2 Si at 1.61 to 1.62 Å", "Bader_charge_e": -1.62}]}, {"line": "Si 2p", "atom": "Si4", "which": "the Si whose bonds the defect changes most, or one of several such, which is on or near a site of its own, 1.5 Å from the nearest part of the defect", "neighbours_in_r²SCAN": "5 O at 1.67 to 1.76 Å", "Bader_charge_in_r²SCAN_e": 3.24, "against": "the line of Si in the perfect crystal", "shift_eV": {"r²SCAN": -2.58, "HSE06": -2.59, "PBEsol": -2.56}, "agreement_between_methods": "The three methods agree on the sign. They span 0.03 eV, or 1% of their mean size.", "parts_in_r²SCAN_eV": {"initial_state": -2.31, "screening": -0.27}, "alignment_and_images_included_in_r²SCAN_eV": -1.33, "reference_sites_in_r²SCAN": [{"neighbours": "4 O at 1.61 to 1.62 Å", "Bader_charge_e": 3.23}]}, {"line": "O 1s", "atom": "O8", "which": "of the O at and around the defect, the one with the largest initial-state shift, which is on or near a site of its own, 2.4 Å from the nearest part of the defect", "neighbours_in_r²SCAN": "2 Si at 1.58 to 1.75 Å", "Bader_charge_in_r²SCAN_e": -1.59, "against": "the line of O in the perfect crystal", "shift_eV": {"r²SCAN": -3.18, "HSE06": -3.18, "PBEsol": -3.07}, "agreement_between_methods": "The three methods agree on the sign. They span 0.11 eV, or 3% of their mean size.", "parts_in_r²SCAN_eV": {"initial_state": -2.99, "screening": -0.19}, "alignment_and_images_included_in_r²SCAN_eV": -1.28, "reference_sites_in_r²SCAN": [{"neighbours": "2 Si at 1.61 to 1.62 Å", "Bader_charge_e": -1.62}]}], "structure_in_r²SCAN": {"shape": "One O lies between the sites, with 2 Si at 1.58 to 1.67 Å. One O lies between the sites, with 1 O at 1.48 Å and 1 Si at 1.78 Å. One O lies between the sites, with 1 O at 1.48 Å and 1 Si at 1.76 Å. A 2-fold site of O is empty, 1.01 Å from the O, 1.62 Å from the O and 1.51 Å from the O.", "largest_force_eV_per_Å": 0.02, "triplet_above_the_closed_shell_at_this_structure_and_k_point_eV": 4.08, "nearest_and_most_shifted_atoms": {"columns": "atom, x, y and z (Å from the defect's middle), Bader charge (e), and initial-state shift (eV; O 1s and Si 2p) from its own site in the perfect crystal, or for one of the defect's own atoms from its reference", "rows": ["O1 -0.837 -0.980 0.655 -1.61 -2.62", "O2 0.487 0.383 -1.096 -0.85 -2.11", "O3 0.656 0.876 0.287 -0.83 -2.46", "Si4 0.667 -0.592 1.258 +3.24 -2.31", "Si5 -1.883 -0.687 -0.497 +3.22 -1.89", "Si6 1.528 1.355 -2.160 +3.24 -2.07", "O7 0.769 0.473 -3.348 -1.60 -2.32", "O8 0.575 -2.042 2.231 -1.59 -2.99", "O9 0.723 0.388 2.614 -1.60 -2.27", "O10 2.871 0.919 -1.260 -1.60 -2.59", "O11 -3.240 -1.273 0.193 -1.61 -1.97", "O12 2.159 -1.051 0.651 -1.61 -2.50", "O13 0.794 2.794 -1.752 -1.61 -2.20", "O14 -2.293 0.828 -0.964 -1.62 -1.56", "O15 -1.675 -1.583 -1.836 -1.62 -1.56", "O16 -0.286 3.426 0.678 -1.62 -1.60", "O17 2.559 2.081 -3.373 -1.60 -2.74"]}, "primitive_cell_Å": ["4.9192 0.0000 0.0000", "-2.4596 4.2602 0.0000", "0.0000 0.0000 5.4160"], "supercell_matrix": [[-2, 1, 0], [-2, -3, 0], [2, 1, 2]], "nearest_image_Å": 13}, "run_times": ["r²SCAN relaxation in VASP, with core levels and a triplet's single point (146 atoms): 1,670 s on 16 vCPUs (AMD EPYC).", "r²SCAN relaxation of the perfect cell in VASP, with core levels and Bader charges (144 atoms): 271 s on 16 vCPUs (Intel Xeon).", "r²SCAN single point in VASP, and its Bader charges in critic2, 2 runs (144 to 146 atoms): 140 to 191 s each on 16 vCPUs (AMD EPYC).", "r²SCAN single points without a core hole and with each, in VASP, from a semilocal warm-up, 3 runs (144 to 146 atoms): 248 to 837 s each on 16 vCPUs (AMD EPYC, Intel Xeon).", "HSE06 single point without a core hole, in VASP, from a semilocal warm-up, 2 runs (144 to 146 atoms): 608 to 901 s each on 16 vCPUs (AMD EPYC).", "HSE06 single point with a core hole, in VASP, from a semilocal warm-up, 5 runs (144 to 146 atoms): 582 to 1,044 s each on 16 vCPUs (AMD EPYC).", "PBEsol single points without a core hole and with each, in VASP, from a semilocal warm-up, 3 runs (144 to 146 atoms): 152 to 416 s each on 16 vCPUs (AMD EPYC).", "PBEsol single point without a core hole, in VASP, from a semilocal warm-up (144 atoms): 74 s on 16 vCPUs (Intel Xeon)."]}